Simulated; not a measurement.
{"material": "amorphous SiO₂/largely crystalline HfO₂ with an oxide layer of 75% Lu and 25% Be", "family": "dipole layers between amorphous silica and largely crystalline hafnia", "design": {"dopant": "Lu", "codopant": "Be", "share": 25}, "added_cations_1e14_per_cm2": {"Be": 1.81, "Lu": 5.44}, "method": "Learned potentials made this structure. NEP89 quenched the two films, and PET-MAD relaxed them, and then, with every mass set to 25 u, melted the middle of the stack at 5000 K, held it at 3200 K for 4.5 ps, cooled it to 1400 K in 9 ps and then to 100 K, and relaxed it. r²SCAN at 500 eV (PAW, Γ point, dipole correction) then relaxed it for up to 12 steps, towards 0.12 eV/Å. Atoms tagged 0 stayed where the potentials put them, and those tagged 2 moved as one body. The undoped stacks' and crystalline oxides' values were calculated beforehand in the DFT code, with the same PAW files. A threshold shift is the vacuum step of a blank, which is the same stack with a layer of HfO₂, less this stack's.", "check_against_measurements": "This method missed its check: for six elements, differences between mean shifts were 0.32 V off, where 0.25 was allowed and predicting no change gives 0.44. That supports a large change's direction, and not its size. The other quantities are unchecked. No measured shift was compared for Be. No measured shift was compared for Lu.", "limits": "There is no silicon channel, gate metal or fixed charge, and the layer was put at the interface by hand. The potentials have no explicit long-range electrostatics. PET-MAD's energies favour large dipoles more than r²SCAN's do, so it probably exaggerates differences between layers. The slab's free faces can set its gap. The melt's height is fixed by an assumed volume for each oxide, which the added thickness mostly repeats.", "note": "This is one small glass. Its step scatters from glass to glass by 0.6 to 1.2 V, depending on the layer, so only the mean of many is a prediction. A state's shares are as the DFT code divides it among the atoms, and another division would give other shares.", "zero_of_the_shifts": "The blank only adds HfO₂ to HfO₂, which should shift nothing, yet its vacuum step lies 0.26 ± 0.05 V from that of the stack with no layer, for an unknown cause. So the zero of these shifts is unsure by about that much, and those from the blank were mostly more negative than the measured ones. This layer's mean shift is negative from the blank and positive from the stack with no layer, so the calculation doesn't show which way it moves a threshold.", "threshold_shift_of_all_cells_V": {"mean": -0.246, "standard_error": 0.077, "cells": 128, "mean_from_the_stack_with_no_layer": 0.019}, "r2SCAN": {"vacuum_step_hafnia_less_silica_eV": -1.24, "slab_gap_eV": 4.177, "highest_filled_state_shares": {"O": 0.93, "Si": 0.0, "Hf": 0.05, "Lu": 0.01, "Be": 0.0}, "lowest_empty_state_shares": {"O": 0.39, "Si": 0.0, "Hf": 0.61, "Lu": 0.0, "Be": 0.0}, "threshold_shift_V": -0.348, "largest_force_left_eV_per_angstrom": 0.739, "dopants": {"Be": {"effective_coordination_number": 2.98, "oxygen_bond_angstrom": 1.566, "share_of_its_oxygens_on_Si": 0.67, "share_of_its_oxygens_on_Hf": 0.33}, "Lu": {"effective_coordination_number": 5.34, "oxygen_bond_angstrom": 2.231, "share_of_its_oxygens_on_Si": 0.57, "share_of_its_oxygens_on_Hf": 0.54}}, "Si_O_Si_bridges": 40, "oxygens_on_one_Si": 16, "O_O_bonds": 0}, "structure_from_the_learned_potentials": {"cell_angstrom": [10.5, 10.5, 29.0], "elements": "O Si O O Si O O O O O O O Si Si O O Si Si O O Si O O O O O O Si Si O Si Si O Si Si Si O Si O O O Si Si O O O O O Si Si O O Si Si O O O O O O Si O O O O Si O O O O Si O O O O Hf O O Hf O O O O O O O Hf O O O O O O Hf O O O O Hf O O O Hf Hf O O Hf Hf O O O O O O O O Hf O Hf O Hf Hf O Hf O Hf O Hf O Hf Hf O Hf O O Hf O Hf Hf O O Hf O Hf O O Lu Lu O O O O O Lu O Be O Lu Be O Lu Lu O", "tags": "1110101000100111000001001001111110110001010111110001001000010100101100101222221122111122212121221122121111222111111212221222212121112121222112111111111111111111111", "positions_angstrom": [[2.101, 4.44, 10.343], [10.399, 1.915, 16.587], [7.672, 1.912, 12.391], [10.174, 3.996, 5.385], [4.168, 0.988, 10.697], [6.128, 1.006, 5.862], [5.682, 1.48, 10.358], [4.032, 7.667, 8.486], [0.287, 7.834, 7.7], [8.171, 8.088, 8.05], [4.158, 9.86, 10.376], [9.475, 1.37, 5.776], [5.433, 10.312, 6.757], [3.41, 3.793, 9.704], [9.716, 8.479, 10.038], [10.086, 1.223, 11.848], [9.619, 8.668, 8.45], [2.504, 10.096, 7.018], [2.319, 4.42, 5.763], [2.261, 8.677, 6.216], [0.765, 8.012, 6.156], [7.024, 6.924, 10.156], [1.303, 0.606, 6.645], [10.314, 9.224, 5.545], [2.014, 8.885, 17.803], [5.412, 8.695, 6.439], [7.575, 3.194, 5.686], [1.489, 7.539, 11.787], [5.058, 9.596, 15.622], [3.93, 4.833, 13.527], [7.335, 6.189, 11.576], [8.588, 0.97, 11.382], [10.149, 4.173, 9.999], [4.936, 7.294, 7.182], [4.948, 4.773, 12.308], [0.718, 4.604, 11.143], [6.409, 2.52, 7.989], [6.594, 1.3, 9.05], [6.242, 6.45, 7.629], [3.326, 2.136, 9.842], [8.523, 5.543, 8.608], [9.216, 8.587, 11.564], [10.264, 0.127, 6.429], [8.061, 1.177, 9.815], [7.959, 4.718, 11.605], [4.816, 0.437, 16.566], [4.557, 4.405, 10.732], [8.461, 7.269, 12.237], [9.132, 2.937, 6.093], [0.816, 5.0, 6.017], [6.099, 10.469, 8.24], [2.293, 7.95, 10.449], [6.217, 2.586, 6.364], [9.75, 4.507, 8.482], [0.608, 6.216, 11.521], [9.269, 3.171, 7.697], [0.504, 5.069, 7.615], [4.152, 6.164, 6.305], [0.719, 6.55, 5.452], [2.353, 7.685, 13.098], [3.755, 4.588, 6.536], [4.017, 1.071, 12.281], [2.544, 9.824, 8.61], [3.454, 4.271, 8.1], [0.198, 8.605, 12.312], [7.463, 6.754, 8.622], [5.887, 6.131, 12.306], [8.278, 9.872, 11.781], [3.888, 0.28, 6.616], [4.923, 3.544, 6.037], [3.326, 8.757, 9.509], [9.679, 10.195, 7.892], [6.709, 7.918, 19.332], [2.748, 2.452, 21.595], [0.022, 2.444, 21.79], [4.152, 7.693, 22.086], [2.78, 0.695, 23.546], [8.032, 0.695, 23.547], [2.458, 5.735, 19.488], [1.392, 1.41, 17.064], [0.016, 5.94, 21.794], [8.026, 4.194, 23.561], [8.837, 4.258, 19.89], [6.236, 5.738, 18.293], [3.603, 7.57, 19.911], [3.684, 5.892, 17.897], [9.399, 4.19, 22.086], [2.776, 4.192, 23.556], [0.342, 0.689, 23.605], [6.266, 10.125, 14.656], [2.74, 5.938, 21.598], [6.823, 0.709, 19.921], [7.99, 5.938, 21.6], [7.963, 6.177, 19.48], [7.999, 2.454, 21.6], [0.023, 9.438, 21.787], [5.355, 8.161, 16.364], [9.345, 9.023, 17.741], [1.49, 2.443, 23.178], [8.029, 7.691, 23.551], [3.53, 9.784, 14.998], [5.588, 7.698, 23.615], [5.5, 0.883, 18.463], [3.049, 1.312, 15.842], [3.776, 2.427, 17.763], [4.599, 9.493, 18.606], [4.152, 4.194, 22.085], [6.741, 2.446, 23.183], [5.269, 9.443, 21.794], [0.83, 6.473, 18.634], [9.29, 0.666, 19.959], [7.18, 10.348, 17.635], [9.148, 7.696, 19.997], [1.42, 3.983, 19.007], [5.944, 3.542, 12.789], [0.338, 7.692, 23.61], [0.417, 7.924, 17.212], [5.592, 0.694, 23.608], [9.404, 7.689, 22.083], [5.585, 4.194, 23.614], [8.115, 9.55, 19.371], [4.158, 0.696, 22.082], [2.777, 7.691, 23.553], [6.736, 5.943, 23.186], [5.273, 2.447, 21.793], [8.196, 2.312, 19.457], [5.266, 5.946, 21.799], [4.998, 7.554, 18.308], [2.747, 9.442, 21.597], [4.936, 4.188, 17.914], [2.775, 9.623, 19.481], [3.937, 4.153, 19.876], [1.489, 9.439, 23.178], [4.285, 2.537, 14.87], [7.999, 9.442, 21.598], [2.463, 2.314, 19.438], [0.335, 4.19, 23.612], [9.409, 0.69, 22.08], [6.739, 9.443, 23.18], [4.012, 0.896, 19.957], [0.237, 3.282, 15.741], [1.485, 5.938, 23.182], [8.63, 5.837, 17.586], [7.253, 5.934, 16.071], [1.516, 0.642, 19.633], [5.455, 4.68, 15.952], [1.632, 9.429, 14.046], [8.331, 9.722, 15.926], [0.566, 3.898, 12.55], [0.09, 8.699, 15.257], [8.05, 7.609, 15.346], [0.369, 6.236, 16.035], [9.569, 0.973, 15.544], [0.093, 2.257, 13.667], [6.434, 2.833, 18.412], [4.537, 4.105, 14.744], [8.4, 5.071, 14.849], [10.451, 4.674, 17.461], [7.348, 3.451, 12.172], [1.718, 1.078, 14.32], [5.625, 1.484, 13.457], [9.735, 6.673, 14.342], [9.497, 2.484, 17.841]]}, "structure_after_r2SCAN": {"cell_angstrom": [10.5, 10.5, 29.0], "elements": "O Si O O Si O O O O O O O Si Si O O Si Si O O Si O O O O O O Si Si O Si Si O Si Si Si O Si O O O Si Si O O O O O Si Si O O Si Si O O O O O O Si O O O O Si O O O O Si O O O O Hf O O Hf O O O O O O O Hf O O O O O O Hf O O O O Hf O O O Hf Hf O O Hf Hf O O O O O O O O Hf O Hf O Hf Hf O Hf O Hf O Hf O Hf Hf O Hf O O Hf O Hf Hf O O Hf O Hf O O Lu Lu O O O O O Lu O Be O Lu Be O Lu Lu O", "tags": "1110101000100111000001001001111110110001010111110001001000010100101100101222221122111122212121221122121111222111111212221222212121112121222112111111111111111111111", "positions_angstrom": [[2.138, 4.311, 10.478], [10.272, 1.417, 16.163], [8.069, 2.107, 12.414], [10.174, 3.996, 5.385], [4.207, 0.965, 10.701], [6.128, 1.006, 5.862], [5.743, 1.418, 10.4], [4.032, 7.667, 8.486], [0.287, 7.834, 7.7], [8.171, 8.088, 8.05], [4.173, 9.845, 10.379], [9.475, 1.37, 5.776], [5.433, 10.312, 6.757], [3.427, 3.757, 9.673], [9.724, 8.526, 10.019], [10.282, 1.3, 11.368], [9.619, 8.668, 8.45], [2.504, 10.096, 7.018], [2.319, 4.42, 5.763], [2.261, 8.677, 6.216], [0.765, 8.012, 6.156], [7.014, 6.908, 10.146], [1.303, 0.606, 6.645], [10.314, 9.224, 5.545], [1.509, 8.407, 17.233], [5.412, 8.695, 6.439], [7.575, 3.194, 5.686], [1.489, 7.551, 11.732], [5.004, 9.396, 15.062], [3.781, 4.785, 13.095], [7.355, 6.364, 11.628], [8.723, 1.133, 11.205], [10.156, 4.176, 9.994], [4.936, 7.294, 7.182], [5.0, 4.744, 12.091], [0.706, 4.62, 11.137], [6.409, 2.52, 7.989], [6.594, 1.3, 9.05], [6.242, 6.45, 7.629], [3.398, 2.102, 9.799], [8.523, 5.543, 8.608], [9.287, 8.761, 11.53], [10.264, 0.127, 6.429], [8.086, 1.272, 9.713], [8.162, 4.998, 11.954], [4.954, 0.48, 15.706], [4.679, 4.409, 10.513], [8.446, 7.511, 12.166], [9.132, 2.937, 6.093], [0.816, 5.0, 6.017], [6.099, 10.469, 8.24], [2.33, 7.922, 10.423], [6.217, 2.586, 6.364], [9.75, 4.507, 8.482], [0.56, 6.247, 11.434], [9.269, 3.171, 7.697], [0.504, 5.069, 7.615], [4.152, 6.164, 6.305], [0.719, 6.55, 5.452], [2.279, 7.536, 13.087], [3.755, 4.588, 6.536], [4.068, 1.094, 12.277], [2.544, 9.824, 8.61], [3.454, 4.271, 8.1], [0.3, 8.722, 12.179], [7.463, 6.754, 8.622], [5.878, 6.137, 12.245], [8.4, 10.078, 11.752], [3.888, 0.28, 6.616], [4.923, 3.544, 6.037], [3.342, 8.762, 9.501], [9.679, 10.195, 7.892], [6.38, 7.594, 18.741], [2.479, 2.1, 20.98], [-0.247, 2.092, 21.175], [3.883, 7.341, 21.47], [2.511, 0.343, 22.931], [7.763, 0.344, 22.932], [2.265, 5.383, 18.888], [1.271, 0.929, 16.666], [-0.253, 5.588, 21.179], [7.757, 3.843, 22.946], [8.605, 3.911, 19.231], [6.047, 5.37, 17.702], [3.381, 7.281, 19.275], [3.482, 5.586, 17.294], [9.13, 3.839, 21.47], [2.507, 3.84, 22.941], [0.072, 0.337, 22.99], [6.225, 9.762, 14.048], [2.47, 5.586, 20.983], [6.516, 0.383, 19.303], [7.72, 5.586, 20.985], [7.687, 5.851, 18.9], [7.73, 2.102, 20.985], [-0.246, 9.087, 21.171], [5.261, 7.937, 15.773], [8.962, 8.61, 17.172], [1.221, 2.091, 22.563], [7.76, 7.339, 22.936], [3.4, 9.582, 14.738], [5.318, 7.346, 23.0], [5.25, 0.516, 17.808], [2.907, 1.097, 15.34], [3.578, 2.042, 17.233], [4.103, 9.231, 17.664], [3.883, 3.843, 21.47], [6.472, 2.094, 22.567], [5.0, 9.091, 21.178], [0.544, 5.998, 18.224], [8.989, 0.296, 19.36], [6.862, 9.935, 17.038], [8.87, 7.366, 19.397], [1.278, 3.582, 18.428], [6.01, 3.541, 12.656], [0.068, 7.34, 22.995], [-0.071, 7.314, 16.764], [5.323, 0.343, 22.993], [9.135, 7.337, 21.467], [5.316, 3.843, 22.999], [7.816, 9.196, 18.759], [3.889, 0.344, 21.466], [2.508, 7.339, 22.938], [6.467, 5.592, 22.57], [5.004, 2.095, 21.177], [7.91, 1.946, 18.868], [4.996, 5.594, 21.184], [4.749, 7.275, 17.618], [2.478, 9.09, 20.982], [4.705, 3.834, 17.373], [2.417, 9.221, 18.815], [3.762, 3.838, 19.283], [1.22, 9.087, 22.562], [3.913, 2.533, 14.493], [7.73, 9.09, 20.983], [2.207, 1.862, 18.86], [0.066, 3.838, 22.996], [9.14, 0.339, 21.465], [6.47, 9.091, 22.564], [3.744, 0.462, 19.336], [0.174, 2.815, 15.395], [1.216, 5.587, 22.567], [8.525, 5.676, 17.086], [7.104, 5.408, 15.588], [1.215, 0.242, 19.15], [5.233, 4.447, 15.452], [1.347, 9.07, 14.183], [8.129, 9.147, 15.276], [0.289, 4.054, 12.597], [-0.387, 8.116, 14.845], [7.77, 6.965, 14.718], [0.191, 5.65, 15.57], [9.477, 0.471, 15.1], [-0.055, 2.064, 13.333], [6.21, 2.486, 17.773], [4.206, 4.036, 14.332], [8.238, 4.304, 14.503], [10.167, 4.191, 17.077], [7.584, 3.65, 12.54], [1.524, 0.75, 13.918], [5.64, 1.481, 13.483], [9.643, 5.863, 13.773], [9.294, 2.029, 17.334]]}, "run_times": ["melt and quench of 2 cells with the learned potential PET-MAD, 64 runs (163 atoms): 2,660 to 5,688 s each on 4 vCPUs (AMD EPYC, Intel Xeon).", "r²SCAN relaxation, 128 runs (163 atoms): 134 to 571 s each on 16 vCPUs (AMD EPYC, Intel Xeon).", "HSE06 single point, 4 runs (163 atoms): 427 to 854 s each on 16 vCPUs (AMD EPYC, Intel Xeon)."]}